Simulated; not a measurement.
{"formula": "MgSn(SO4)2", "space_group": "C2/m", "property": "orbital make-up of the electronic states", "method": {"name": "r²SCAN, with Löwdin's projections of the states", "program": "our DFT code", "known_error": "In our tests on 61 crystals, our DFT code and VASP agreed within 0.05 eV on a centre and 1 point on a share nine times in ten, but another choice of orbitals often changes a share by 10 to 60% of itself, and typically moves a centre by 0.1 eV, or by 0.3 for an early metal's d and 0.7 for a metal's p."}, "notes": ["Our DFT code projects the states on free atoms' orbitals, made orthogonal by Löwdin's method, and our own script averages over energy, so counts and shares are approximate.", "A shell's centre is the mean energy of the middle 80% of its filled states, over all its element's atoms, and its marks are the means around their 10% and 90% points. Its count includes its share of the bonds, so a formally empty shell has one too.", "What a shell has below the lowest energy that is counted, as in the 2s bands of N, O and F, is left out, so its count can be short.", "Energies are from the valence-band top, and states are counted down to −12 eV, or −17 for Sn 5s. A shell may have gaps between its marks, so its centre is a mean and needn't be a level. Weight in a distant band can pull a mark far out, and the centre too.", "The shares of the highest filled and the lowest empty state are means over any states that are degenerate with them. Those within 0.3 eV can differ, since a flatter band nearby can outweigh that state.", "The rest of the states lies in shells that aren't named, such as most elements' outer s, or in no orbital, as between the atoms. Most metals' empty p shells aren't projected on, so their neighbours' counts and shares take in part of that weight.", "These states are calculated without spin–orbit coupling, which would split Sn 5p.", "The remaining notes are on the crystal's structure and ground state.", "The gap in r²SCAN is typically 20 to 30% too narrow, by our tests."], "values": {"filled_shells": {"Sn 5s": {"electrons_per_atom": 1.9, "centre_eV": -3.31, "lower_mark_eV": -7.5, "upper_mark_eV": -0.2}, "Sn 5p": {"electrons_per_atom": 0.8, "centre_eV": -4.68, "lower_mark_eV": -8.7, "upper_mark_eV": -2.2}, "S 3p": {"electrons_per_atom": 1.2, "centre_eV": -6.75, "lower_mark_eV": -7.4, "upper_mark_eV": -4.2}, "O 2p": {"electrons_per_atom": 4.9, "centre_eV": -3.49, "lower_mark_eV": -7.5, "upper_mark_eV": -1.0}}, "shares_within_0.3_eV_of_the_valence_band_top_percent": {"O 2p": 61, "Sn 5s": 35, "the rest": 4}, "shares_within_0.3_eV_of_the_conduction_band_bottom_percent": {"Sn 5p": 81, "O 2p": 8, "S 3p": 1, "the rest": 10}, "shares_of_the_highest_filled_state_percent": {"O 2p": 63, "Sn 5s": 34, "the rest": 3}, "shares_of_the_lowest_empty_state_percent": {"Sn 5p": 81, "O 2p": 8, "S 3p": 1, "the rest": 11}}, "structure": {"cell": {"a": 8.174, "b": 5.226, "c": 7.344, "beta": 92.96}, "sites": [["Mg", "2a", 0, 0, 0], ["Sn", "2c", 0, 0, 0.5], ["S", "4i", 0.3643, 0, 0.223], ["O", "4i", 0.2382, 0, 0.0764], ["O", "4i", 0.2991, 0, 0.4071], ["O", "8j", 0.0307, 0.2678, 0.7925]], "relaxed_in": "r²SCAN", "starting_structure": "a calculated one from the Alexandria database"}, "ground_state": {"method": "r²SCAN", "program": "our DFT code", "energy_above_hull_meV_per_atom": 51, "magnetic_order": "none"}, "run_times": {"this_property": ["Our DFT code, r²SCAN single point with density of states (12 atoms, 144 k-points, 1,352-point k-mesh for the density of states): 15 s on 16 vCPUs (AMD EPYC)."]}}